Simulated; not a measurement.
{"formula": "Nb0.733Ta0.267C", "space_group": "Fm-3m", "property": "random alloy", "of": {"alloy": "Nb1-xTaxC", "x": 0.267}, "method": {"name": "r²SCAN on a special quasirandom cell of 60 atoms, at 0 K and without the entropy of mixing", "program": "The DFT code, and icet 4.0 for the arrangement", "known_error": "We have no test on such alloys, and in our tests on eight alloys of two metals, the mixing energy missed the measured or fitted one by 17 meV per atom on average, and by 48 in Cu–Au."}, "notes": ["Neither end member was found to have moments, and the cell was calculated without spin.", "The distances are means over each shared site's 6 nearest atoms.", "The formation energy is relative to bcc Nb, bcc Ta and graphite.", "Our list of phases has no other structure of this formula, so none was compared."], "caution": "Some of these results are doubtful; see the notes after them.", "values": {"mixing_energy_meV_per_atom": -3.1, "interaction_parameter_eV_per_shared_site": -0.032, "formation_energy_eV_per_atom": -0.653, "density_g_per_cm3": 9.51, "volume_Å3_per_atom": 11.22, "volume_above_vegards_law_percent": 0.0, "mean_nearest_neighbour_distances_Å": {"Nb–C": 2.24, "Ta–C": 2.23}}, "structure": {"cell": {"a": 4.477}, "sites": [[{"Nb": 0.733, "Ta": 0.267}, "4a", 0, 0, 0], ["C", "4b", 0.5, 0.5, 0.5]], "relaxed_in": "r²SCAN", "starting_structure": "one between the relaxed NbC and TaC, both begun in the structure of NbC, which is a measured one from the Crystallography Open Database"}, "ground_state": {"method": "r²SCAN", "program": "dft", "energy_above_hull_meV_per_atom": 12}, "notes_on_the_results": {"notes": ["By a learned potential, NbC would distort in this structure and gain 1 meV per atom. Its energy and volume leave that out, while the alloy's cell was free to distort, so the mixing energy may be too low, and the departure from Vegard's law may be the distortion's.", "Among measured and predicted phases the hull is of TaNbC2 (P6_3/mmc), Nb6C5 (C2/m) and C, and lies 15 meV per atom below the end members in this structure, from which the mixing energy is taken.", "The mixing energy takes the end members on the cell's own k-points, and would be −2.6 meV per atom with them on their usual meshes. In our tests on small cells of metals, the k-points left errors of up to 4 meV per atom in the mixing energy.", "The structure is the supercell's average, in NbC's symmetry, and the atoms lie up to 0.03 Å from its sites. A learned potential took the relaxation's first steps, and DFT finished it."]}, "run_times": {"this_property": ["r²SCAN single point, 10 runs (2 atoms): from 2 s (13×13×13 k-mesh, spin-polarised, light settings) to 11 s (4,500 k-points) on 4 vCPUs (AMD EPYC), summing to 48 s.", "r²SCAN single point (60 atoms, 150 k-points): 3.7 min on 16 vCPUs (AMD EPYC).", "r²SCAN relaxation, 4 runs (2 atoms): from 3 s (21×21×21 k-mesh, 2 steps) to 6 s (16×16×16 k-mesh, 4 steps) on 4 vCPUs (AMD EPYC), summing to 18 s.", "r²SCAN relaxation (60 atoms, 64 k-points, 5 steps): 2.3 min on 16 vCPUs (AMD EPYC).", "r²SCAN single point with band energies, 2 runs (2 atoms, bands at 298 k-points): 3 s (12×12×12 k-mesh) and 5 s (2,000 k-points) on 4 vCPUs (AMD EPYC).", "The learned potential PET-MAD, first guess at the structure, which DFT may not use (2 atoms): 10 s on 4 vCPUs (Intel Xeon).", "The learned potential PET-MAD, relaxations of the shaken end members, with the choice of their supercell (60 atoms): 36 s on 4 vCPUs (Intel Xeon).", "icet and the learned potential PET-MAD, search for a special quasirandom structure, and its relaxation to start DFT from (60 atoms): 55 s on 4 vCPUs (AMD EPYC).", "Together these used 1.8 vCPU-hours.", "Its runs, timed or not, include those on its pure end members."]}}